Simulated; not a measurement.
{"formula": "Ag2(NO3)Br", "space_group": "Pnma", "property": "elastic stiffness", "method": {"name": "r²SCAN, from the stresses under small strains with the atoms relaxed, at 0 K", "program": "dft", "known_error": "In our tests of r²SCAN on semiconductors and insulators without moments, the bulk modulus was typically 6% from the measured one (167 crystals), and the shear modulus 4%, mostly too high (57)."}, "notes": ["The remaining notes are on the crystal's structure and ground state.", "r²SCAN puts Cu's and Ag's filled d levels too high, so such a compound's gap is typically 0.8 to 1.5 eV too narrow, and can close."], "caution": "Some of these results are doubtful; see the notes after them.", "structure": {"cell": {"a": 6.734, "b": 5.08, "c": 13.001}, "sites": [["Ag", "4c", 0.1399, 0.25, 0.2486], ["Ag", "4c", 0.2599, 0.25, 0.9733], ["N", "4c", 0.1456, 0.25, 0.6489], ["Br", "4c", 0.3885, 0.25, 0.4105], ["O", "4c", 0.2882, 0.25, 0.7102], ["O", "8d", 0.0719, 0.0363, 0.6178]], "relaxed_in": "r²SCAN", "starting_structure": "a measured one from the Crystallography Open Database"}, "values": {"bulk_modulus_GPa": null, "shear_modulus_GPa": null, "young_modulus_GPa": null, "poisson_ratio": null, "elastically_stable": null, "elastic_constants_GPa": null, "density_g_per_cm3": 5.34}, "measured": ["Measured: density 5.2 g/cm³ (single crystal)."], "ground_state": {"method": "r²SCAN", "program": "dft", "energy_above_hull_meV_per_atom": 0, "magnetic_order": "none"}, "notes_on_the_results": {"notes": ["A strain of about 1% moves atoms by up to 0.33 Å, too far for the stresses to be taken as linear in it, so there are no reliable elastic constants. The crystal is very soft along that motion, or unstable. Atoms of the site O2, counting that element's sites in the structure's order, move furthest, one of them roughly along [1−20], under the strain ε₃ = +1%, ε₆ = −1.5% (x along a and y in the plane of a and b).", "A linear fit to the stresses all the same gives, in GPa, C₁₁ = 41.0, C₁₂ = 34.7, C₁₃ = 35.5, C₂₂ = 63.9, C₂₃ = 34.7, C₃₃ = 41.8, C₄₄ = −4.1, C₅₅ = 14.6, C₆₆ = 2.4 (atoms relaxed under strains of about 1%, x along a and y in the plane of a and b). By those the crystal would be mechanically unstable, but such a fit can't show that it is. These numbers may be far off, and don't count as results."]}, "run_times": {"this_property": ["r²SCAN relaxation in a fixed cell for the elastic constants, 6 runs (28 atoms, 48 k-points): from 19 s (6 steps) to 55 s (9 steps) on 16 vCPUs, summing to 3.9 min."]}}